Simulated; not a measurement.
{"formula": "Mn3FeO8", "space_group": "R-3m", "property": "effective masses", "method": {"name": "r²SCAN+U+rVV10 without spin–orbit coupling or phonons, as the bare bands' conductivity masses, averaged over each edge's carriers at 300 K", "program": "The DFT code and BoltzTraP2 26.3.1", "known_error": "We have no test on magnets, whose masses depend strongly on the functional and the U."}, "notes": ["A carrier's mass is the harmonic mean over directions.", "The distance to the next band is the least at one k-point, among the states within 0.1 eV of the edge.", "The masses are averaged over magnetic domains.", "A density-of-states mass is that of one band with both spins which would hold as many carriers.", "The moments are held in their order, which a real crystal may have lost at 300 K. Another order, even of nearly the same energy, can halve or double a heavy mass.", "These masses can depend strongly on the U, and with the same U two codes differed by a quarter in one of our tests. Real carriers in such a crystal may hop as small polarons, which are left out.", "Coordinates of k are in the reciprocal axes of the conventional cell.", "The remaining notes are on the crystal's structure and ground state.", "In our tests on oxides, the gap in r²SCAN with a U missed measured ones by 0.5 eV on average, and was about as often too wide as too narrow.", "r²SCAN+U+rVV10 can choose the wrong magnetic order, or give one to a crystal that really has none."], "caution": "Some of these results are doubtful; see the notes after them.", "values": {"electron_mass_mₑ": 1.4, "electron_masses_by_direction_mₑ": {"in the ab plane": 1.3, "along c": 1.6}, "electron_density_of_states_mass_mₑ": 1.4, "effective_density_of_conduction_states_at_300_K_per_cm3": 4.1e+19, "conduction_bottom_at": "zone-boundary point k = (0, 0.5, 1)", "distance_to_the_next_conduction_band_of_its_spin_eV": 0.44, "distance_to_the_conduction_bottom_of_the_other_spin_eV": 0.29, "hole_mass_mₑ": 2.6, "hole_masses_by_direction_mₑ": {"in the ab plane": 1.8, "along c": 47}, "hole_density_of_states_mass_mₑ": 2.7, "effective_density_of_valence_states_at_300_K_per_cm3": 1.1e+20, "valence_top_at": "zone-boundary point k = (0, 0.5, 1)", "distance_to_the_next_valence_band_of_its_spin_eV": 0.37, "distance_to_the_valence_top_of_the_other_spin_eV": 0.24}, "structure": {"cell": {"a": 5.709, "c": 13.243}, "sites": [["Mn", "9d", 0.5, 0, 0.5], ["Fe", "3b", 0, 0, 0.5], ["O", "6c", 0, 0, 0.238], ["O", "18h", 0.1675, 0.8325, 0.0951]], "relaxed_in": "r²SCAN+U+rVV10 (U = 1.7 eV on Mn and 2.5 eV on Fe)", "starting_structure": "a calculated one from the Alexandria database"}, "ground_state": {"method": "r²SCAN+U+rVV10", "program": "dft", "energy_above_hull_meV_per_atom": 147, "magnetic_order": "ferromagnetic", "kind_of_order_is_decided_in_this_method": false}, "notes_on_the_results": {"notes": ["The gap of these bands, 1.54 eV, is well under HSE06's, 2.82, but HSE06 can overstate the gaps of such compounds, so either may be the nearer.", "The remaining notes are on the crystal's structure and ground state.", "Another structure of this formula, one from the Materials Project in space group P6_3mc, lies 32 meV per atom below the crystal.", "The magnetic order is undecided, since the lowest states are too close to rank with confidence.", "The gap depends on the order: in r²SCAN+U+rVV10 and on the same k-points, another state, with opposed spins and no net moment, has a gap that is 0.23 eV wider."]}, "run_times": {"this_property": ["r²SCAN+U+rVV10 single point with band energies, 5 runs (12 atoms, 384 k-points, spin-polarised): from 23 s (bands at 129 k-points) to 43 s (bands at 320 k-points) on 16 vCPUs (AMD EPYC), summing to 2.4 min.", "BoltzTraP2, band interpolation and Boltzmann transport (12 atoms, 7 bands, 631 irreducible k-points): 11 s on 4 vCPUs (AMD EPYC).", "Together these used 39 vCPU-minutes."]}}